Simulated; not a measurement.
{"formula": "Nb2V5W2", "space_group": "P-1", "property": "Bader charges", "method": {"name": "r²SCAN, with Bader's analysis of the density", "program": "our DFT code", "known_error": "In our tests on over 100 crystals, our DFT code's and VASP's mean charges of an element differed by 0.01 e in the median, and by about 0.3 e at most, in perchlorates, where our DFT code's match a calculation with all the electrons."}, "notes": ["Sites are numbered by element in the order of the structure's list, and are given only where an element's atoms differ by 0.05 e or more.", "A Bader charge is not an oxidation state: in a salt it's usually smaller, and in an alloy it also counts how the atoms share the space.", "Our own script averages the atoms' charges, and gives any maximum of the density on a bond between two like atoms of a non-metal or metalloid to those atoms.", "Electrons between the atoms, as in an electride, count as an atom's unless the density has a maximum there.", "The values leave out spin–orbit coupling.", "The remaining notes are on the crystal's structure and ground state.", "r²SCAN can give a metal moments that are too large, or that the real one lacks, and can choose the wrong order."], "values": {"mean_charges_e": {"Nb": -0.01, "V": 0.32, "W": -0.8}, "charges_of_unlike_sites_e": {"V1": 0.42, "V2": 0.33, "V3": 0.28}, "mean_basin_volumes_Å3": {"Nb": 16.9, "V": 12.6, "W": 19.2}}, "structure": {"cell": {"a": 2.714, "b": 6.765, "c": 7.545, "alpha": 80.1, "beta": 89.93, "gamma": 82.62}, "sites": [["Nb", "2i", 0.2231, 0.3305, 0.1139], ["V", "1a", 0, 0, 0], ["V", "2i", 0.1105, 0.662, 0.5468], ["V", "2i", 0.4445, 0.665, 0.2357], ["W", "2i", 0.3321, 0.0068, 0.6651]], "relaxed_in": "r²SCAN", "starting_structure": "a calculated one from the Alexandria database"}, "ground_state": {"method": "r²SCAN", "program": "our DFT code", "energy_above_hull_meV_per_atom": 99, "magnetic_order": "antiferromagnetic"}, "run_times": {"this_property": ["Our DFT code, r²SCAN single point with Bader charges (18 atoms, 360 k-points, spin-polarised): 4.3 min on 16 vCPUs (Intel Xeon)."]}}